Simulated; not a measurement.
{"formula": "HfZrO4", "space_group": "P-1", "property": "core-level binding energy in X-ray photoemission", "of": {"line": "Hf 4f7/2"}, "method": {"name": "HSE06 without the valence electrons' spin–orbit coupling, with a core electron taken out of one atom in a supercell of 48 atoms, and the valence electrons relaxed (ΔSCF)", "program": "dft", "known_error": "In our tests without moments, this calculation in HSE06 put 15 measured lines of elements past Ti too low by 0.4 to 2.8 eV, so only differences between one element's crystals should be set against measurements."}, "notes": ["The hole leaves the supercell charged. The DFT code adds 0.54 eV for its periodic images, with the electrons' permittivity of 4.5 to 4.8 that it gives in r²SCAN.", "Counted from the valence band's top, an energy tells as much of that top as of the atom's charge, and a spectrum that is counted from the Fermi level would lie higher.", "The energies are the calculation's own, with no measured line to set their scale. In the supercell, the DFT code's search for a lower state of the electrons was off. Satellites, vibrations and surfaces are left out.", "The remaining notes are on the crystal's structure and ground state.", "The gap in r²SCAN is typically 20 to 30% too narrow, by our tests."], "values": {"binding_energy_from_the_valence_band_top_eV": 13.6, "counted_from": "the valence band's top"}, "structure": {"cell": {"a": 5.134, "b": 5.204, "c": 5.313, "alpha": 89.89, "beta": 80.57, "gamma": 89.85}, "sites": [["Hf", "2i", 0.223, 0.4588, 0.2084], ["Zr", "2i", 0.2246, 0.0427, 0.7095], ["O", "2i", 0.0505, 0.7553, 0.9783], ["O", "2i", 0.052, 0.7404, 0.4781], ["O", "2i", 0.429, 0.1673, 0.3436], ["O", "2i", 0.4319, 0.3343, 0.8448]], "relaxed_in": "r²SCAN", "starting_structure": "an ordered model of a disordered alloy, made by putting other elements into a structure from the Materials Project or the Crystallography Open Database and relaxing it with the learned potential PET-OMat"}, "ground_state": {"method": "r²SCAN", "program": "dft", "energy_above_hull_meV_per_atom": 0, "magnetic_order": "none"}, "notes_on_the_results": {"notes": ["The same calculation in plain r²SCAN gives 14.86 eV. Part of that difference is the core's own, and alike in all of the element's crystals."]}, "run_times": {"this_property": ["HSE06 single point (12 atoms, 32 k-points): 22 s on 16 vCPUs (Intel Xeon).", "r²SCAN DFPT permittivity and Born charges with their ground state (12 atoms, 72 k-points, further k-points of its own for the field's response): 8 s on 16 vCPUs (AMD EPYC).", "pydefect, image-charge correction: 2 s on 4 vCPUs (AMD EPYC).", "HSE06 ΔSCF core-level binding energy from a ground state and a spin-polarised core-hole run (48 atoms, 8 k-points): 18 min on 16 vCPUs (AMD EPYC).", "r²SCAN single point (12 atoms, 32 k-points): 6 s on 4 vCPUs (AMD EPYC).", "r²SCAN ΔSCF core-level binding energy from a ground state and a spin-polarised core-hole run (48 atoms, 8 k-points): 46 s on 16 vCPUs (AMD EPYC).", "Together these used 5.2 vCPU-hours."]}}